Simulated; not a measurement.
{"series": "The ions of PtX, in the gas", "what_changes": "the ligand X", "about": "These values are gathered from the members' own records, and the series may have further members that aren't given here. A pair of members is compared in the methods that have both. The methods disagree on it if two put it in opposite orders, each by more than any stated margin, and it's otherwise too close to tell if one is within that margin. Signs are counted likewise. A percentage is null where the mean size is within the margin. Agreement between methods doesn't show that they're right.", "quantities": [{"quantity": "the vertical ionisation energy, in eV", "methods_and_checks": ["Single points in PySCF, in a triple-zeta basis with diffuse functions (quadruple zeta for CCSD(T)), on ωB97X-D3(BJ) structures, with a shared spin–orbit shift and, unless the value is vertical, zero-point energy. A member may never have been made. The check that follows covers only the members that are marked as within it. On 24 measured vertical ionisation energies of transition metals' compounds (d⁰ and d¹⁰ halides and oxides, metallocenes and two carbonyls), ωB97M-V is off by a mean of 0.22 eV (2.3%), which passes the limit of 5% that was set beforehand, as do its trends."], "members": [{"member": "Pt(MeCp) (X = MeCp, methylcyclopentadienyl)", "ωB97M-V": 7.03, "PBE0-D3(BJ)": 7.12, "r²SCAN-D4": 7.17, "B2GP-PLYP-D3(BJ)": 6.98, "CCSD(T)": 7.1}, {"member": "PtH (X = H)", "note": "In ωB97M-V, PtH⁺ at the neutral's structure is a mixture of spins (⟨S²⟩ is 0.38, against 0.00 for a pure singlet), and no energy is corrected for that.", "ωB97M-V": 9.24, "PBE0-D3(BJ)": 9.36, "r²SCAN-D4": 9.37, "B2GP-PLYP-D3(BJ)": 9.38, "CCSD(T)": 9.31}, {"member": "PtMe (X = Me)", "note": "In ωB97M-V, PtMe⁺ at the neutral's structure is a mixture of spins (⟨S²⟩ is 0.35, against 0.00 for a pure singlet), and no energy is corrected for that.", "ωB97M-V": 8.82, "PBE0-D3(BJ)": 8.92, "r²SCAN-D4": 8.93, "B2GP-PLYP-D3(BJ)": 8.97, "CCSD(T)": 8.92}, {"member": "PtF (X = F)", "note": "The spin–orbit shift, which is only rough for a transition metal's ions, is 0.25 eV for this value.", "ωB97M-V": 9.96, "PBE0-D3(BJ)": 9.95, "r²SCAN-D4": 9.87, "B2GP-PLYP-D3(BJ)": 10.05, "CCSD(T)": 9.98}, {"member": "PtCl (X = Cl)", "ωB97M-V": 9.67, "PBE0-D3(BJ)": 9.58, "r²SCAN-D4": 9.45, "B2GP-PLYP-D3(BJ)": 9.65, "CCSD(T)": 9.65}, {"member": "PtBr (X = Br)", "note": "The spin–orbit shift, which is only rough for a transition metal's ions, is 0.12 eV for this value.", "ωB97M-V": 9.32, "PBE0-D3(BJ)": 9.23, "r²SCAN-D4": 9.09, "B2GP-PLYP-D3(BJ)": 9.33, "CCSD(T)": 9.29}, {"member": "PtI (X = I)", "note": "The spin–orbit shift, which is only rough for a transition metal's ions, is 0.28 eV for this value.", "ωB97M-V": 8.68, "PBE0-D3(BJ)": 8.62, "r²SCAN-D4": 8.47, "B2GP-PLYP-D3(BJ)": 8.69, "CCSD(T)": 8.65}, {"member": "Pt(OH) (X = OH, hydroxo)", "ωB97M-V": 9.14, "PBE0-D3(BJ)": 9.22, "r²SCAN-D4": 9.38, "B2GP-PLYP-D3(BJ)": 9.38, "CCSD(T)": 9.38}, {"member": "Pt(O2CH) (X = O2CH, formato)", "note": "In ωB97M-V, Pt(O2CH)⁺ at the neutral's structure is a mixture of spins (⟨S²⟩ is 0.43, against 0.00 for a pure singlet), and no energy is corrected for that. The run of Pt(O2CH)⁺ at the neutral's structure with spin–orbit coupling didn't converge in its own spin, so its values lack that shift.", "ωB97M-V": 9.21, "PBE0-D3(BJ)": 9.19, "r²SCAN-D4": 9.14, "B2GP-PLYP-D3(BJ)": 9.31, "CCSD(T)": 9.15}, {"member": "Pt(OAc) (X = OAc, acetato)", "note": "In ωB97M-V, Pt(OAc)⁺ at the neutral's structure is a mixture of spins (⟨S²⟩ is 0.31, against 0.00 for a pure singlet), and no energy is corrected for that.", "ωB97M-V": 8.55, "PBE0-D3(BJ)": 8.5, "r²SCAN-D4": 8.42, "B2GP-PLYP-D3(BJ)": 8.62, "CCSD(T)": 8.45}, {"member": "Pt(acac) (X = acac, acetylacetonato)", "ωB97M-V": 7.48, "PBE0-D3(BJ)": 7.36, "r²SCAN-D4": 7.21, "B2GP-PLYP-D3(BJ)": 7.41}], "agreement": {"margin": 0.05, "all methods": {"on_each_member's_sign": {"agree": 11, "disagree": 0}, "on_each_pair's_order": {"agree": 47, "disagree": 4, "too_close_to_tell": 4}}, "PBE0-D3(BJ) against ωB97M-V": {"on_each_member's_sign": {"agree": 11, "disagree": 0}, "on_each_pair's_order": {"agree": 50, "disagree": 1, "too_close_to_tell": 4}, "mean_difference": -0.00455, "mean_absolute_difference_as_percent_of_the_mean_size": 0.9, "mean_absolute_difference_in_changes_between_members_as_percent_of_their_mean_size": 10.4}, "r²SCAN-D4 against ωB97M-V": {"on_each_member's_sign": {"agree": 11, "disagree": 0}, "on_each_pair's_order": {"agree": 47, "disagree": 3, "too_close_to_tell": 5}, "mean_difference": -0.0545, "mean_absolute_difference_as_percent_of_the_mean_size": 1.9, "mean_absolute_difference_in_changes_between_members_as_percent_of_their_mean_size": 21.2}, "B2GP-PLYP-D3(BJ) against ωB97M-V": {"on_each_member's_sign": {"agree": 11, "disagree": 0}, "on_each_pair's_order": {"agree": 49, "disagree": 1, "too_close_to_tell": 5}, "mean_difference": 0.0609, "mean_absolute_difference_as_percent_of_the_mean_size": 1.0, "mean_absolute_difference_in_changes_between_members_as_percent_of_their_mean_size": 11.3}, "CCSD(T) against ωB97M-V": {"on_each_member's_sign": {"agree": 10, "disagree": 0}, "on_each_pair's_order": {"agree": 40, "disagree": 3, "too_close_to_tell": 2}, "mean_difference": 0.026, "mean_absolute_difference_as_percent_of_the_mean_size": 0.8, "mean_absolute_difference_in_changes_between_members_as_percent_of_their_mean_size": 13.0}}}, {"quantity": "the adiabatic ionisation energy, in eV", "methods_and_checks": ["Single points in PySCF, in a triple-zeta basis with diffuse functions (quadruple zeta for CCSD(T)), on ωB97X-D3(BJ) structures, with a shared spin–orbit shift and, unless the value is vertical, zero-point energy. A member may never have been made. Each ion has the lowest form that any start reached. Other isomers weren't searched for, and may lie lower. The check that follows covers only the members that are marked as within it. On 23 measured adiabatic ionisation energies of transition metals' compounds (small oxides, carbonyls, Cp compounds and three monofluorides), ωB97M-V is off by a mean of 0.22 eV (2.9%), which passes the limit of 5% that was set beforehand, as do its trends."], "members": [{"member": "Pt(MeCp) (X = MeCp, methylcyclopentadienyl)", "note": "It's within the check.", "ωB97M-V": 6.69, "PBE0-D3(BJ)": 6.86, "r²SCAN-D4": 6.98, "B2GP-PLYP-D3(BJ)": 6.67, "CCSD(T)": 6.72}, {"member": "PtH (X = H)", "note": "The spin–orbit shift, which is only rough for a transition metal's ions, is 0.11 eV for this value. With the spin–orbit shift, which the relaxation lacks, the relaxed PtH⁺ is 0.07 eV higher than at the neutral's structure, so it may not be the lowest form. Its own record has more doubts.", "ωB97M-V": 9.31, "PBE0-D3(BJ)": 9.44, "r²SCAN-D4": 9.46, "B2GP-PLYP-D3(BJ)": 9.46, "CCSD(T)": 9.39}, {"member": "PtMe (X = Me)", "note": "In ωB97M-V, PtMe⁺ is a mixture of spins (⟨S²⟩ is 0.34, against 0.00 for a pure singlet), and no energy is corrected for that. The run of PtMe⁺ with spin–orbit coupling didn't converge in its own spin, so its values lack that shift.", "ωB97M-V": 8.7, "PBE0-D3(BJ)": 8.8, "r²SCAN-D4": 8.8, "B2GP-PLYP-D3(BJ)": 8.84, "CCSD(T)": 8.79}, {"member": "PtF (X = F)", "note": "The spin–orbit shift, which is only rough for a transition metal's ions, is 0.25 eV for this value. The singlet of PtF⁺ lies too close to its triplet to be sure of its spin.", "ωB97M-V": 9.87, "PBE0-D3(BJ)": 9.85, "r²SCAN-D4": 9.79, "B2GP-PLYP-D3(BJ)": 9.95, "CCSD(T)": 9.9}, {"member": "PtCl (X = Cl)", "note": "The spin–orbit shift, which is only rough for a transition metal's ions, is 0.10 eV for this value.", "ωB97M-V": 9.57, "PBE0-D3(BJ)": 9.47, "r²SCAN-D4": 9.35, "B2GP-PLYP-D3(BJ)": 9.54, "CCSD(T)": 9.55}, {"member": "PtBr (X = Br)", "ωB97M-V": 9.34, "PBE0-D3(BJ)": 9.24, "r²SCAN-D4": 9.11, "B2GP-PLYP-D3(BJ)": 9.32, "CCSD(T)": 9.32}, {"member": "PtI (X = I)", "note": "The spin–orbit shift, which is only rough for a transition metal's ions, is 0.16 eV for this value. With the spin–orbit shift, which the relaxation lacks, the relaxed PtI⁺ is 0.12 eV higher than at the neutral's structure, so it may not be the lowest form.", "ωB97M-V": 8.8, "PBE0-D3(BJ)": 8.74, "r²SCAN-D4": 8.59, "B2GP-PLYP-D3(BJ)": 8.8, "CCSD(T)": 8.76}, {"member": "Pt(OH) (X = OH, hydroxo)", "ωB97M-V": 9.07, "PBE0-D3(BJ)": 9.15, "r²SCAN-D4": 9.31, "B2GP-PLYP-D3(BJ)": 9.27, "CCSD(T)": 9.33}, {"member": "Pt(O2CH) (X = O2CH, formato)", "ωB97M-V": 8.56, "PBE0-D3(BJ)": 8.53, "r²SCAN-D4": 8.49, "B2GP-PLYP-D3(BJ)": 8.53, "CCSD(T)": 8.45}, {"member": "Pt(OAc) (X = OAc, acetato)", "ωB97M-V": 8.07, "PBE0-D3(BJ)": 8.01, "r²SCAN-D4": 7.95, "B2GP-PLYP-D3(BJ)": 8.02, "CCSD(T)": 7.98}, {"member": "Pt(acac) (X = acac, acetylacetonato)", "ωB97M-V": 7.06, "PBE0-D3(BJ)": 6.93, "r²SCAN-D4": 6.82, "B2GP-PLYP-D3(BJ)": 6.99}], "agreement": {"margin": 0.05, "all methods": {"on_each_member's_sign": {"agree": 11, "disagree": 0}, "on_each_pair's_order": {"agree": 49, "disagree": 4, "too_close_to_tell": 2}}, "PBE0-D3(BJ) against ωB97M-V": {"on_each_member's_sign": {"agree": 11, "disagree": 0}, "on_each_pair's_order": {"agree": 52, "disagree": 1, "too_close_to_tell": 2}, "mean_difference": -0.00182, "mean_absolute_difference_as_percent_of_the_mean_size": 1.0, "mean_absolute_difference_in_changes_between_members_as_percent_of_their_mean_size": 10.6}, "r²SCAN-D4 against ωB97M-V": {"on_each_member's_sign": {"agree": 11, "disagree": 0}, "on_each_pair's_order": {"agree": 49, "disagree": 4, "too_close_to_tell": 2}, "mean_difference": -0.0355, "mean_absolute_difference_as_percent_of_the_mean_size": 2.1, "mean_absolute_difference_in_changes_between_members_as_percent_of_their_mean_size": 20.0}, "B2GP-PLYP-D3(BJ) against ωB97M-V": {"on_each_member's_sign": {"agree": 11, "disagree": 0}, "on_each_pair's_order": {"agree": 52, "disagree": 0, "too_close_to_tell": 3}, "mean_difference": 0.0318, "mean_absolute_difference_as_percent_of_the_mean_size": 0.8, "mean_absolute_difference_in_changes_between_members_as_percent_of_their_mean_size": 9.2}, "CCSD(T) against ωB97M-V": {"on_each_member's_sign": {"agree": 10, "disagree": 0}, "on_each_pair's_order": {"agree": 42, "disagree": 0, "too_close_to_tell": 3}, "mean_difference": 0.021, "mean_absolute_difference_as_percent_of_the_mean_size": 0.9, "mean_absolute_difference_in_changes_between_members_as_percent_of_their_mean_size": 11.9}}}, {"quantity": "the adiabatic electron affinity, in eV", "methods_and_checks": ["Single points in PySCF, in a triple-zeta basis with diffuse functions (quadruple zeta for CCSD(T)), on ωB97X-D3(BJ) structures, with a shared spin–orbit shift and, unless the value is vertical, zero-point energy. A member may never have been made. Each ion has the lowest form that any start reached. Other isomers weren't searched for, and may lie lower. The check that follows covers only the members that are marked as within it. On 36 measured adiabatic electron affinities of transition metals' compounds (mostly oxides and carbonyls, with only two halides), ωB97M-V is off by a mean of 0.20 eV (9.8%), which passes the limit of 12% that was set beforehand, as do its trends."], "members": [{"member": "Pt(MeCp) (X = MeCp, methylcyclopentadienyl)", "note": "Pt(MeCp)⁻ has 1 stretched or broken Pt–C bond (3.73 Å). So this value isn't comparable with an intact ion's.", "ωB97M-V": 1.44, "PBE0-D3(BJ)": 1.36, "r²SCAN-D4": 1.33, "B2GP-PLYP-D3(BJ)": 1.61, "CCSD(T)": 1.65}, {"member": "PtH (X = H)", "note": "ωB97M-V is 0.45 eV from CCSD(T) for this value, so the main value is unsure. The spin–orbit shift, which is only rough for a transition metal's ions, is 0.42 eV for this value.", "ωB97M-V": 1.09, "PBE0-D3(BJ)": 1.3, "r²SCAN-D4": 1.5, "B2GP-PLYP-D3(BJ)": 1.46, "CCSD(T)": 1.54}, {"member": "PtMe (X = Me)", "note": "ωB97M-V is 0.45 eV from CCSD(T) for this value, so the main value is unsure. The spin–orbit shift, which is only rough for a transition metal's ions, is 0.36 eV for this value.", "ωB97M-V": 1.21, "PBE0-D3(BJ)": 1.39, "r²SCAN-D4": 1.62, "B2GP-PLYP-D3(BJ)": 1.58, "CCSD(T)": 1.66}, {"member": "PtF (X = F)", "note": "ωB97M-V is 0.45 eV from CCSD(T) for this value, so the main value is unsure.", "ωB97M-V": 2.05, "PBE0-D3(BJ)": 2.22, "r²SCAN-D4": 2.53, "B2GP-PLYP-D3(BJ)": 2.38, "CCSD(T)": 2.5}, {"member": "PtCl (X = Cl)", "note": "ωB97M-V is 0.39 eV from CCSD(T) for this value, so the main value is unsure. The spin–orbit shift, which is only rough for a transition metal's ions, is 0.31 eV for this value.", "ωB97M-V": 2.03, "PBE0-D3(BJ)": 2.16, "r²SCAN-D4": 2.38, "B2GP-PLYP-D3(BJ)": 2.37, "CCSD(T)": 2.42}, {"member": "PtBr (X = Br)", "note": "ωB97M-V is 0.38 eV from CCSD(T) for this value, so the main value is unsure. The spin–orbit shift, which is only rough for a transition metal's ions, is 0.34 eV for this value. Its own record has more doubts.", "ωB97M-V": 2.04, "PBE0-D3(BJ)": 2.16, "r²SCAN-D4": 2.35, "B2GP-PLYP-D3(BJ)": 2.37, "CCSD(T)": 2.41}, {"member": "PtI (X = I)", "note": "The spin–orbit shift, which is only rough for a transition metal's ions, is 0.43 eV for this value. In r²SCAN-D4 the adiabatic affinity is above the vertical detachment energy, by up to 0.27 eV in electronic energy, which a method's own lowest structures and states couldn't give. These are single points on ωB97X-D3(BJ)'s, so at least one of the two values is poor there.", "ωB97M-V": 2.07, "PBE0-D3(BJ)": 2.17, "r²SCAN-D4": 2.34, "B2GP-PLYP-D3(BJ)": 2.36, "CCSD(T)": 2.41}, {"member": "Pt(OH) (X = OH, hydroxo)", "ωB97M-V": 1.7, "PBE0-D3(BJ)": 1.74, "r²SCAN-D4": 1.76, "B2GP-PLYP-D3(BJ)": 1.91, "CCSD(T)": 1.95}, {"member": "Pt(O2CH) (X = O2CH, formato)", "note": "Pt(O2CH)⁻ has 1 stretched or broken Pt–O bond (4.02 Å). So this value isn't comparable with an intact ion's.", "ωB97M-V": 2.08, "PBE0-D3(BJ)": 2.24, "r²SCAN-D4": 2.34, "B2GP-PLYP-D3(BJ)": 2.44, "CCSD(T)": 2.42}, {"member": "Pt(OAc) (X = OAc, acetato)", "note": "Pt(OAc)⁻ has 1 stretched or broken Pt–O bond (4.05 Å). So this value isn't comparable with an intact ion's.", "ωB97M-V": 1.93, "PBE0-D3(BJ)": 2.07, "r²SCAN-D4": 2.18, "B2GP-PLYP-D3(BJ)": 2.29, "CCSD(T)": 2.28}, {"member": "Pt(acac) (X = acac, acetylacetonato)", "ωB97M-V": 1.09, "PBE0-D3(BJ)": 1.15, "r²SCAN-D4": 1.33, "B2GP-PLYP-D3(BJ)": 1.18}], "agreement": {"margin": 0.05, "all methods": {"on_each_member's_sign": {"agree": 11, "disagree": 0}, "on_each_pair's_order": {"agree": 41, "disagree": 3, "too_close_to_tell": 11}}, "PBE0-D3(BJ) against ωB97M-V": {"on_each_member's_sign": {"agree": 11, "disagree": 0}, "on_each_pair's_order": {"agree": 43, "disagree": 0, "too_close_to_tell": 12}, "mean_difference": 0.112, "mean_absolute_difference_as_percent_of_the_mean_size": 7.4, "mean_absolute_difference_in_changes_between_members_as_percent_of_their_mean_size": 19.2}, "r²SCAN-D4 against ωB97M-V": {"on_each_member's_sign": {"agree": 11, "disagree": 0}, "on_each_pair's_order": {"agree": 41, "disagree": 2, "too_close_to_tell": 12}, "mean_difference": 0.266, "mean_absolute_difference_as_percent_of_the_mean_size": 16.8, "mean_absolute_difference_in_changes_between_members_as_percent_of_their_mean_size": 39.6}, "B2GP-PLYP-D3(BJ) against ωB97M-V": {"on_each_member's_sign": {"agree": 11, "disagree": 0}, "on_each_pair's_order": {"agree": 43, "disagree": 0, "too_close_to_tell": 12}, "mean_difference": 0.293, "mean_absolute_difference_as_percent_of_the_mean_size": 17.2, "mean_absolute_difference_in_changes_between_members_as_percent_of_their_mean_size": 21.7}, "CCSD(T) against ωB97M-V": {"on_each_member's_sign": {"agree": 10, "disagree": 0}, "on_each_pair's_order": {"agree": 34, "disagree": 0, "too_close_to_tell": 11}, "mean_difference": 0.36, "mean_absolute_difference_as_percent_of_the_mean_size": 20.4, "mean_absolute_difference_in_changes_between_members_as_percent_of_their_mean_size": 22.4}}}, {"quantity": "the peak of the total cross section for ionisation by electrons, in Å²", "methods_and_checks": ["The binary-encounter-Bethe (BEB) model, on PySCF's Hartree–Fock orbitals with its threshold moved to DFT's ionisation energy, or on G₀W₀'s levels from ωB97X-D3(BJ). Both have core potentials beyond Ne. On 1 measured peak cross section of a transition metal's compound, BEB on Hartree–Fock's levels is off by 0.30 Å² (2.0%), but that is too few to judge."], "members": [{"member": "Pt(MeCp) (X = MeCp, methylcyclopentadienyl)", "BEB on Hartree–Fock's levels": 21.4, "BEB on G₀W₀'s levels": 25.0}, {"member": "PtH (X = H)", "BEB on Hartree–Fock's levels": 7.24, "BEB on G₀W₀'s levels": 8.52}, {"member": "PtMe (X = Me)", "BEB on Hartree–Fock's levels": 10.0, "BEB on G₀W₀'s levels": 11.9}, {"member": "PtF (X = F)", "BEB on Hartree–Fock's levels": 7.45, "BEB on G₀W₀'s levels": 8.64}, {"member": "PtCl (X = Cl)", "BEB on Hartree–Fock's levels": 9.9, "BEB on G₀W₀'s levels": 11.2}, {"member": "PtBr (X = Br)", "BEB on Hartree–Fock's levels": 10.8, "BEB on G₀W₀'s levels": 12.1}, {"member": "PtI (X = I)", "BEB on Hartree–Fock's levels": 12.2, "BEB on G₀W₀'s levels": 13.3}, {"member": "Pt(OH) (X = OH, hydroxo)", "BEB on Hartree–Fock's levels": 8.07, "BEB on G₀W₀'s levels": 9.82}, {"member": "Pt(O2CH) (X = O2CH, formato)", "BEB on Hartree–Fock's levels": 11.0, "BEB on G₀W₀'s levels": 13.1}, {"member": "Pt(OAc) (X = OAc, acetato)", "BEB on Hartree–Fock's levels": 13.7, "BEB on G₀W₀'s levels": 16.1}, {"member": "Pt(acac) (X = acac, acetylacetonato)", "BEB on Hartree–Fock's levels": 20.5, "BEB on G₀W₀'s levels": 24.5}], "agreement": {"BEB on G₀W₀'s levels against BEB on Hartree–Fock's levels": {"on_each_member's_sign": {"agree": 11, "disagree": 0}, "on_each_pair's_order": {"agree": 55, "disagree": 0}, "mean_difference": 1.99, "mean_absolute_difference_as_percent_of_the_mean_size": 16.6, "mean_absolute_difference_in_changes_between_members_as_percent_of_their_mean_size": 20.4}}}, {"quantity": "the mean static electronic polarisability, in Å³", "methods_and_checks": ["ωB97M-V without its VV10 term, in PySCF, with all electrons in x2c-TZVPPall and diffuse functions. The polarisability is the electronic part alone, from the dipole in small static fields. The check that follows covers only the members that are marked as within it. On 16 measured polarisabilities (of hydrides, halides, three metallocenes and OsO4), ωB97M-V is off by a mean of 0.31 Å³ (3.6%), which passes the limit of 6% that was set beforehand, as do its trends."], "members": [{"member": "Pt(MeCp) (X = MeCp, methylcyclopentadienyl)", "ωB97M-V": 16.4}, {"member": "PtH (X = H)", "ωB97M-V": 5.37}, {"member": "PtMe (X = Me)", "ωB97M-V": 7.64}, {"member": "PtF (X = F)", "ωB97M-V": 4.78}, {"member": "PtCl (X = Cl)", "ωB97M-V": 7.82}, {"member": "PtBr (X = Br)", "ωB97M-V": 9.77}, {"member": "PtI (X = I)", "note": "It has no value, since the dipole didn't change linearly with the field."}, {"member": "Pt(OH) (X = OH, hydroxo)", "note": "It has no value, since the dipole didn't change linearly with the field."}, {"member": "Pt(O2CH) (X = O2CH, formato)", "ωB97M-V": 7.37}, {"member": "Pt(OAc) (X = OAc, acetato)", "ωB97M-V": 9.41}, {"member": "Pt(acac) (X = acac, acetylacetonato)", "ωB97M-V": 15.8}]}]}